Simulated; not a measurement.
{"formula": "LiIO3", "space_group": "P6_3", "property": "formation and cohesive energy", "units": {"formation energy": "eV per atom", "cohesive energy": "eV per atom"}, "notes": ["The measured volume is a single paper's, mostly at room temperature, and other papers' can differ from it by 1 or 2%.", "These energies are for 0 K, without zero-point motion, and without spin–orbit coupling unless their method names it.", "The starting structure is a measured one from the Crystallography Open Database, with 10 atoms in the primitive cell.", "A method without structure_from relaxed the crystal itself. Its time sums all of its runs on this crystal, with any search of magnetic orders. A method with structure_from starts from that ground state, whose runs its time leaves out, and so does one with relaxed_again_from, which then relaxes the crystal by its own method. Runs on elements and free atoms, which many crystals share, are mostly left out too. Machines differ, so like runs' times can differ severalfold. K-points are counted before symmetry."], "calculated": {"the local density approximation": [{"method": "LDA", "program": "dft", "notes": ["Its PAW files were made for PBE, and in tests two programs' LDA formation energies typically differed by 0.01 eV per atom, and by 0.02 in oxides."], "values": {"formation energy": -1.225}, "volume_above_measured_percent": -10.7, "vCPU_hours": 0.077, "longest_run": "LDA relaxation (10 atoms, 5×5×5 k-mesh, 9 steps): 23 s on 4 vCPUs (Intel Xeon)"}], "GGAs": [{"method": "BLYP", "program": "dft", "values": {"formation energy": -0.91}, "volume_above_measured_percent": 11.1, "vCPU_hours": 0.093, "longest_run": "BLYP relaxation (10 atoms, 5×5×5 k-mesh, 13 steps): 37 s on 4 vCPUs (Intel Xeon)"}, {"method": "PBE", "program": "dft", "values": {"formation energy": -0.925}, "volume_above_measured_percent": 4.8, "vCPU_hours": 0.064, "longest_run": "PBE relaxation (10 atoms, 5×5×5 k-mesh, 9 steps): 24 s on 4 vCPUs (Intel Xeon)"}, {"method": "PBEsol", "program": "dft", "values": {"formation energy": -1.005}, "volume_above_measured_percent": -3.9, "vCPU_hours": 0.064, "longest_run": "PBEsol relaxation (10 atoms, 5×5×5 k-mesh, 6 steps): 17 s on 4 vCPUs (Intel Xeon)"}, {"method": "revPBE", "program": "dft", "values": {"formation energy": -0.79}, "volume_above_measured_percent": 15.8, "vCPU_hours": 0.092, "longest_run": "revPBE relaxation (10 atoms, 5×5×5 k-mesh, 13 steps): 39 s on 4 vCPUs (Intel Xeon)"}, {"method": "RPBE", "program": "dft", "values": {"formation energy": -0.787}, "volume_above_measured_percent": 19.4, "vCPU_hours": 0.093, "longest_run": "RPBE relaxation (10 atoms, 5×5×5 k-mesh, 13 steps): 40 s on 4 vCPUs (Intel Xeon)"}], "GGAs with dispersion forces": [{"method": "PBE+D3", "program": "dft", "values": {"formation energy": -1.005}, "volume_above_measured_percent": -2.7, "vCPU_hours": 0.066, "longest_run": "PBE+D3 relaxation (10 atoms, 5×5×5 k-mesh, 7 steps): 20 s on 4 vCPUs (Intel Xeon)"}, {"method": "revPBE+D3", "program": "dft", "values": {"formation energy": -0.945}, "volume_above_measured_percent": -3.0, "vCPU_hours": 0.069, "longest_run": "revPBE+D3 relaxation (10 atoms, 5×5×5 k-mesh, 7 steps): 19 s on 4 vCPUs (Intel Xeon)"}], "meta-GGAs": [{"method": "r²SCAN", "program": "dft", "values": {"formation energy": -0.999, "cohesive energy": 3.27}, "volume_above_measured_percent": -0.6, "vCPU_hours": 0.072, "H100_GPU_hours": 0.0012, "longest_run": "r²SCAN single point (10 atoms, 5×5×5 k-mesh, spin-polarised): 22 s on 4 vCPUs (Intel Xeon 6975P-C)"}, {"method": "r²SCAN+D3", "program": "dft", "values": {"formation energy": -1.04}, "volume_above_measured_percent": -3.5, "vCPU_hours": 0.097, "longest_run": "r²SCAN+D3 relaxation (10 atoms, 5×5×5 k-mesh, 6 steps): 26 s on 4 vCPUs (Intel Xeon)"}, {"method": "r²SCAN+D4", "program": "dft", "values": {"formation energy": -1.04}, "volume_above_measured_percent": -2.8, "vCPU_hours": 0.094, "longest_run": "r²SCAN+D4 relaxation (10 atoms, 5×5×5 k-mesh, 6 steps): 24 s on 4 vCPUs (Intel Xeon)"}, {"method": "r²SCAN+rVV10", "program": "dft", "values": {"formation energy": -1.052, "cohesive energy": 3.38}, "volume_above_measured_percent": -3.8, "vCPU_hours": 0.15, "longest_run": "r²SCAN+rVV10 relaxation (10 atoms, 5×5×5 k-mesh, 6 steps): 44 s on 4 vCPUs (Intel Xeon)"}, {"method": "r²SCAN+rVV10, corrected for spin–orbit coupling", "program": "dft", "structure_from": "r²SCAN+rVV10", "spin_orbit_shift_from": {"formation energy": "r²SCAN+rVV10+SOC"}, "values": {"formation energy": -1.039}, "vCPU_hours": 0.076, "longest_run": "r²SCAN+rVV10+SOC single point with band energies (10 atoms, 4×4×4 k-mesh, bands at 13 k-points): 17 s on 16 vCPUs (AMD EPYC)"}, {"method": "r²SCAN, corrected for spin–orbit coupling", "program": "dft", "structure_from": "r²SCAN", "spin_orbit_shift_from": {"formation energy": "r²SCAN+SOC"}, "values": {"formation energy": -0.986}, "vCPU_hours": 0.034, "longest_run": "r²SCAN+SOC single point with band energies (10 atoms, 4×4×4 k-mesh, bands at 13 k-points): 31 s on 4 vCPUs (AMD EPYC)"}], "hybrid functionals": [{"method": "B3LYP", "program": "dft", "values": {"formation energy": -0.908}, "volume_above_measured_percent": 5.5, "vCPU_hours": 1.1, "H100_GPU_hours": 0.0012, "longest_run": "B3LYP relaxation (10 atoms, 3×3×3 k-mesh, 9 steps): 3.4 min on 16 vCPUs (AMD EPYC)"}, {"method": "HSE06", "program": "dft", "values": {"formation energy": -0.874}, "volume_above_measured_percent": 1.2, "vCPU_hours": 0.6, "H100_GPU_hours": 0.0012, "longest_run": "HSE06 single point with band energies (10 atoms, 36 k-points, bands at 3 k-points): 44 s on 16 vCPUs (Intel Xeon)"}, {"method": "HSE06+D3", "program": "dft", "values": {"formation energy": -0.956}, "volume_above_measured_percent": -6.3, "vCPU_hours": 0.47, "longest_run": "r²SCAN+rVV10 relaxation (10 atoms, 5×5×5 k-mesh, 6 steps): 44 s on 4 vCPUs (Intel Xeon)"}, {"method": "HSEsol", "program": "dft", "values": {"formation energy": -0.945}, "volume_above_measured_percent": -5.1, "vCPU_hours": 0.31, "H100_GPU_hours": 0.0012, "longest_run": "HSEsol relaxation (10 atoms, 3×3×3 k-mesh, 6 steps): 33 s on 16 vCPUs (AMD EPYC)"}, {"method": "PBE0", "program": "dft", "values": {"formation energy": -0.88}, "volume_above_measured_percent": 0.8, "vCPU_hours": 0.53, "H100_GPU_hours": 0.0012, "longest_run": "PBE0 relaxation (10 atoms, 3×3×3 k-mesh, 7 steps): 66 s on 16 vCPUs (AMD EPYC)"}, {"method": "r²SCAN0", "program": "dft", "values": {"formation energy": -0.929}, "volume_above_measured_percent": -2.5, "vCPU_hours": 0.57, "H100_GPU_hours": 0.0012, "longest_run": "r²SCAN0 single point with band energies (10 atoms, 4×4×4 k-mesh, bands at 4 k-points): 63 s on 16 vCPUs (Intel Xeon)"}, {"method": "r²SCANh", "program": "dft", "values": {"formation energy": -0.97}, "volume_above_measured_percent": -1.4, "vCPU_hours": 0.61, "H100_GPU_hours": 0.0012, "longest_run": "r²SCANh relaxation (10 atoms, 3×3×3 k-mesh, 5 steps): 96 s on 16 vCPUs (Intel Xeon)"}, {"method": "HSE06, corrected for spin–orbit coupling", "program": "dft", "structure_from": "HSE06", "spin_orbit_shift_from": {"formation energy": "r²SCAN+SOC"}, "values": {"formation energy": -0.861}, "vCPU_hours": 0.28, "longest_run": "HSE06+SOC single point with band energies (10 atoms, 36 k-points, bands at 3 k-points): 56 s on 16 vCPUs (AMD EPYC)"}]}}